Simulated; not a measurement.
{"property": "how strain changes a point defect's energies", "host": "WC-type TaN", "formula": "TaN", "defect": "a vacancy of Ta", "symbol": "v_Ta", "method": "Plane-wave PAW DFT, in a supercell of 96 sites with 5×5×4 k-points, Methfessel–Paxton smearing of 0.2 eV and the defect's own symmetry, at 0 K and without vibrations, dispersion or spin–orbit coupling. It started on that site and was rattled and relaxed, and no other site was searched. PBEsol relaxed the atoms to 0.005 eV/Å without strain, and to 0.01 at each strain of the series. r²SCAN and RPBE each moved the atoms again, without strain. Each method has its own lattice and elastic constants, and its cutoff's middle is 510 eV in PBEsol, 570 eV in r²SCAN and 510 eV in RPBE. Each relaxed cell was searched for lower electronic states of that symmetry. A strained one starts from the unstrained structure and magnetic order, so another form may come lower under strain. Dipoles come from the stress less the perfect supercell's, averaged over the defect's own symmetry.", "known_error": "On about 4×4×4 k-points the main method (PBEsol, or RPBE in Fe, Co and Ni) missed 63 measured volumes of solutes and vacancies in elemental metals by just over 25% of their mean size on average, with every clear sign right, which narrowly fails a mark that was set beforehand. It was worst in iron and for both vacancies that were checked, whose contractions came out about twice the measured ones. No compound was checked. The series' departures from straight lines depend on the k-mesh, and are unsure.", "definitions": "Strain and stress are positive in tension. The conventional cell's a lies along x and its b in the plane of x and y, and tensors are listed as xx, yy, zz, yz, xz and xy. The elastic dipole is minus the formation energy's slope in the strain, with the atoms' chemical potentials fixed. The relaxation volume is that energy's slope in the pressure, where 1 Å³ is 6.24 meV/GPa. It's the crystal's change of volume at a fixed number of sites. An atom's listed neighbours are only its nearest, and may leave out bonds that are over about a tenth longer. So these volumes and the series leave out the new site that a vacancy's atom may take elsewhere, which its formation volume and enthalpy would include. Under biaxial strain the crystal is a film on the named plane with a free face, and under uniaxial stress a bar along the named direction with free sides, both by linear elasticity.", "notes": ["In this host the slopes under biaxial strain or uniaxial stress may depend on the k-mesh. In three of eight repeats on a finer k-mesh in non-cubic metals, a single defect's slope under biaxial strain or uniaxial stress moved by 12 to 17%, while its volume held."], "host_crystal": {"space_group": "P-6m2", "a_b_c_Å": {"PBEsol": [2.924, 2.924, 2.871], "r²SCAN": [2.936, 2.936, 2.885], "RPBE": [2.964, 2.964, 2.913]}, "volume_per_atom_Å3": {"PBEsol": 10.63, "r²SCAN": 10.77, "RPBE": 11.08}, "bulk_modulus_GPa": {"PBEsol": 359, "r²SCAN": 356, "RPBE": 319}, "elastic_constants_in_PBEsol_GPa": {"C11": 666, "C12": 216, "C13": 156, "C33": 852, "C44": 254, "C66": 225}}, "structure_in_PBEsol": {"point_group_within_0.04_Å": "-6m2", "in_words": "A site of Ta, which in the perfect crystal has 6 neighbours at a mean 2.22 Å, is empty, with 6 N at 2.32 Å from its middle.", "nearest_atoms_Å": ["N 0.00 1.79 -1.47", "N 1.55 -0.90 -1.47", "N 0.00 1.79 1.47", "N -1.55 -0.90 -1.47", "N 1.55 -0.90 1.47", "N -1.55 -0.90 1.47"]}, "change_in_the_cell's_moment_μB": {"PBEsol": 0.0, "r²SCAN": 1.5, "RPBE": 1.2}, "elastic_dipole_eV": {"PBEsol": [-2.9, -2.9, -21.9, 0.0, 0.0, 0.0], "r²SCAN": [-2.4, -2.4, -21.8, 0.0, 0.0, 0.0], "RPBE": [-1.7, -1.7, -20.3, 0.0, 0.0, 0.0]}, "relaxation_volume_Å3": {"PBEsol": -3.8, "r²SCAN": -3.6, "RPBE": -3.6}, "slopes_of_the_formation_energy": {"meV_per_%_of_biaxial_strain": {"(0 0 1)": {"PBEsol": -23, "r²SCAN": -27, "RPBE": -34}}, "meV_per_%_of_strain_under_uniaxial_stress": {"[1 0 0]": {"PBEsol": -8, "r²SCAN": -10, "RPBE": -12}}}, "agreement_of_the_methods": "Each of the defect's volumes and slopes has 3 methods. Of the 3 that aren't close to zero, they agree on every sign, and their range is a median 33% of the largest size.", "series_in_PBEsol": {"hydrostatic_pressure": {"volume_change_%": [-1.5, 0.0, 1.5], "pressure_GPa": [5.57, 0.0, -5.19], "defect": {"change_in_formation_energy_meV": [-136, 0, 116], "mean_distance_from_an_empty_site_of_Ta_to_its_neighbours_Å": [2.301, 2.319, 2.337]}}, "biaxial_strain_on_(0 0 1)": {"strain_%": [-2.0, -1.0, 0.0, 1.0, 2.0], "stress_GPa": [-17.87, -8.59, 0.0, 7.93, 15.24], "volume_change_per_unit_strain": 1.63, "defect": {"change_in_formation_energy_meV": [-32, 3, 0, -41, -117], "mean_distance_from_an_empty_site_of_Ta_to_its_neighbours_Å": [2.284, 2.301, 2.319, 2.337, 2.355]}}, "uniaxial_stress_along_[1 0 0]": {"strain_%": [-1.0, 0.0, 1.0], "stress_GPa": [-6.01, 0.0, 5.63], "volume_change_per_unit_strain": 0.58, "defect": {"change_in_formation_energy_meV": [0, 0, -16], "mean_distance_from_an_empty_site_of_Ta_to_its_neighbours_Å": [2.313, 2.319, 2.326]}}}, "run_times": ["PBEsol relaxation, in the DFT code (95 atoms): 47 s on 32 vCPUs (Intel Xeon).", "PBEsol relaxation and search for lower states of the perfect supercell, in the DFT code (96 atoms): 102 s on 32 vCPUs (AMD EPYC).", "PBEsol relaxation and search for lower states, in the DFT code (95 atoms): 477 s on 32 vCPUs (AMD EPYC).", "PBEsol relaxations and searches for lower states under strain of the perfect supercell, in the DFT code, 3 runs (96 atoms): 244 to 500 s each on 32 vCPUs (AMD EPYC).", "PBEsol relaxations and searches for lower states under strain, in the DFT code, 3 runs (95 atoms): 778 to 1,664 s each on 32 vCPUs (AMD EPYC).", "r²SCAN relaxation and search for lower states of the perfect supercell, in the DFT code (96 atoms): 177 s on 32 vCPUs (AMD EPYC).", "r²SCAN relaxation and search for lower states, in the DFT code (95 atoms): 1,193 s on 32 vCPUs (Intel Xeon).", "RPBE relaxation and search for lower states of the perfect supercell, in the DFT code (96 atoms): 99 s on 32 vCPUs (AMD EPYC).", "RPBE relaxation and search for lower states, in the DFT code (95 atoms): 1,309 s on 32 vCPUs (Intel Xeon)."]}